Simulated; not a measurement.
{"title": "H* + H* → H₂(g), at the two atoms of one dimer (Ga–H and As–H) on GaAs(001)-c(4×4)α", "sort": "recombinative desorption", "process": "epitaxy on GaAs from the vapour, or its doping, pretreatment or contamination", "equation": "H* + H* → H₂(g)", "surface": "GaAs(001)-c(4×4)α: blocks of three Ga–As dimers on a whole layer of As. It is clean but for the reacting site. The site is the two atoms of one dimer (Ga and As), which each bear H. That dimer is the middle one of its block. In the equation, * marks a group on the surface.", "series": [{"series": "recombinative desorption, as the face changes (reaction: H* + H* → H₂(g); crystal: GaAs; cover of the other sites: none)", "what_changes": "the face", "here": "(001)-c(4×4)α, at the two atoms of one dimer (Ga–H and As–H)"}, {"series": "recombinative desorption, as the reaction changes (crystal: GaAs; face: (001)-c(4×4)α; cover of the other sites: none; site: the two atoms of one dimer)", "what_changes": "the reaction", "here": "H* + H* → H₂(g), at the two atoms of one dimer (Ga–H and As–H)"}], "method": {"slab": "The slab has 8 atomic layers, and was built at the bulk's r²SCAN+rVV10 lattice constants. Its lowest two layers are held, as is the underside's ending of H on three dangling bonds in four. The top's reconstruction and cover were chosen, and weren't tested against others. For this record DFT relaxed all but the 28 held atoms of the slab's 76 (Ga₂₇As₃₅H₁₄), in a periodic cell of 11.30 by 11.30 Å at 90° (1.28 nm²) that is 25 Å high.", "dft": "Plane-wave PAW DFT in our DFT code, with a cutoff of 510 eV (around which the plane waves fade out), a 2×2 mesh of k-points shifted from Γ by 0.5 and 0.5 of a step, Gaussian smearing of 0.02 eV and a dipole correction. Each gas is one molecule in a box, at the same cutoff. Structures were converged on r²SCAN+rVV10's own forces, to 0.03 eV/Å unless a doubt says otherwise, by our optimiser, in which a learned potential only chooses the next point. Each energy is then a single point with a search for lower electronic states, magnetic ones included. The values in HSE06-D3(BJ), rev-vdW-DF2 and RPBE are such single points on r²SCAN+rVV10's structures, and not those methods' own minima or saddles. RPBE has no dispersion term, so can put a state that dispersion binds, as it does a large adsorbed molecule, far too high.", "search": "Paths were searched with the potential PET-MAD (PET-MAD-S 1.6, learned from r²SCAN without spin), with D3(BJ) added. From 1 choice of reacting atoms it relaxed 95 poses with the bonds half made, tried to climb from 3 of them to saddles, and drove the bonds from 10 other starts, and found 12 paths, repeats included. One of the lowest paths was then tried in DFT. Each saddle has a negative curvature in DFT, and was followed down on both sides. A lower path, or another reaction altogether, may exist.", "zero_point_terms": "They are harmonic, from the vibrations of 8 atoms at and around the reacting bonds, with all the others held. Each is for r²SCAN+rVV10's own states, and needn't suit a method whose value is between others."}, "known_errors": ["This sort of step missed our check against measurements. Against 6 measured barriers to the desorption of H₂ from Si, Ge and diamond, and of HCl and HBr from Ge, with zero-point terms added and the lowest of our mechanisms for each, r²SCAN+rVV10 was off by 0.33 eV on average (15% of their mean size), and too high in 4. On the same structures the error was 0.34 eV (15%) in HSE06-D3(BJ), 0.43 eV (19%) in rev-vdW-DF2, 0.49 eV (21%) in RPBE. Of 8 differences over 0.3 eV between those cases, r²SCAN+rVV10 had the right sign in 8, and was off by 0.63 eV (39%) on average. Most of the references rest on desorption peaks with an assumed prefactor, and are uncertain by about 15%. The largest misses, on diamond, are each for one mechanism. ", "In 94 random steps of this kind, a second search with two to four times the tries found a path more than 0.1 eV lower, or one with no barrier, in 6, where barriers averaged 1.0 eV. Six slower ones hadn't ended, and neither search can find a mechanism that wasn't among its routes.", "On our structures, mostly of non-metals, VASP's single points repeated 133 of r²SCAN+rVV10's barriers to 0.008 eV on average (1% of their mean size), and 159 reaction energies to 0.012 eV (1%). A finer k-mesh moved such values by under 0.01 eV on average (under 1%), and by 0.17 eV at most.", "Energies are electronic ones, extrapolated to no smearing, with no zero-point, thermal or entropy terms and no spin–orbit coupling. They hold for this slab and coverage, and the slab's size wasn't varied for this case."], "doubts": ["Some of these results are doubtful; see the notes after them."], "reacting_bonds": {"site_and_mechanism": "the two groups join and leave", "bonds_to_form": ["H75–H76"], "bonds_to_break": ["Ga4–H75", "As6–H76"]}, "outcome": "One saddle was found on the path.", "values": [{"quantity": "barrier", "definition": "The energy of the saddle less that of the surface before the step. The path itself starts 0.26 eV above the latter, and no barrier between those two was calculated.", "eV": {"r²SCAN+rVV10": 1.3, "HSE06-D3(BJ)": 1.38, "rev-vdW-DF2": 1.18, "RPBE": 1.2}, "agreement": "The slab's 3 methods with dispersion span 0.20 eV, or 15% of r²SCAN+rVV10's value.", "zero_point_term_to_add_eV": {"r²SCAN+rVV10": -0.08}}, {"quantity": "reverse barrier", "definition": "The energy of the saddle less that of the path's end.", "eV": {"r²SCAN+rVV10": 1.3, "HSE06-D3(BJ)": 1.35, "rev-vdW-DF2": 1.35, "RPBE": 1.42}, "agreement": "The slab's 3 methods with dispersion span 0.05 eV, or 4% of r²SCAN+rVV10's value.", "zero_point_term_to_add_eV": {"r²SCAN+rVV10": -0.02}}, {"quantity": "reaction energy", "definition": "The energy of the products apart less that of the surface before the step. It's negative where the step releases energy. The surface after is the lowest of 2 relaxed forms.", "eV": {"r²SCAN+rVV10": 0.07, "HSE06-D3(BJ)": 0.12, "rev-vdW-DF2": -0.12, "RPBE": -0.26}, "agreement": "The slab's 3 methods with dispersion disagree on the sign, and span 0.24 eV. RPBE, without dispersion, has the opposite sign to r²SCAN+rVV10.", "zero_point_term_to_add_eV": {"r²SCAN+rVV10": -0.12}}, {"quantity": "reaction energy before anything leaves", "definition": "The energy of the path's end less that of the surface before the step.", "eV": {"r²SCAN+rVV10": 0.0, "HSE06-D3(BJ)": 0.03, "rev-vdW-DF2": -0.17, "RPBE": -0.23}, "agreement": "The slab's 3 methods with dispersion lie on both sides of zero, and span 0.20 eV.", "zero_point_term_to_add_eV": {"r²SCAN+rVV10": -0.06}}, {"quantity": "desorption energy of what leaves", "definition": "The energy of the products apart less that of the path's end. It includes the surface's relaxation afterwards, and no barrier to it was searched for.", "eV": {"r²SCAN+rVV10": 0.07, "HSE06-D3(BJ)": 0.09, "rev-vdW-DF2": 0.05, "RPBE": -0.04}, "agreement": "The slab's 3 methods with dispersion agree on the sign, and span 0.04 eV. RPBE, without dispersion, has the opposite sign to r²SCAN+rVV10.", "zero_point_term_to_add_eV": {"r²SCAN+rVV10": -0.06}}], "rate_constants": {"about": "log₁₀ of rates in s⁻¹ over one saddle at one site, by harmonic transition-state theory. Each takes its method's energies, and r²SCAN+rVV10's quantum vibrations of the atoms that the zero-point terms cover, with those under 50 cm⁻¹ raised to that. The spread is that of the methods with dispersion. It isn't the whole error, since tunnelling, other paths, anharmonic motion and the other atoms' entropy are left out. None is given where a barrier is too low for the theory, or from a molecule that the method binds by under 3kT. They haven't been checked against measurements, and aren't rates of growth or etching.", "tables": [{"of": "From the surface before the step over the saddle.", "rates": [{"celsius": 400, "log10_per_second": {"r²SCAN+rVV10": 3.8, "HSE06-D3(BJ)": 3.2, "rev-vdW-DF2": 4.7, "RPBE": 4.6}, "spread_in_decades": 1.5}, {"celsius": 550, "log10_per_second": {"r²SCAN+rVV10": 5.5, "HSE06-D3(BJ)": 5.0, "rev-vdW-DF2": 6.2, "RPBE": 6.2}, "spread_in_decades": 1.2}, {"celsius": 700, "log10_per_second": {"r²SCAN+rVV10": 6.7, "HSE06-D3(BJ)": 6.3, "rev-vdW-DF2": 7.3, "RPBE": 7.2}, "spread_in_decades": 1.0}]}]}, "states": {"about": "All of these are r²SCAN+rVV10's, unless a key names another method. An atom's number is its place in the cell, and a bonded neighbour is any atom within about 1.3 times the sum of the covalent radii, which at a saddle can be a mere contact. Energies count from the surface before the step, with any arriving gas far away. An imaginary wavenumber is from DFT's curvature along a direction that the optimiser's model gave, so its size is a lower limit. Stiff vibrations are the harmonic ones above 1300 cm⁻¹, of the atoms around the reacting bonds alone. Bader's charges are left out where their basins were doubtful, and on a slab with covalent bonds between like atoms, where their signs can mislead. Löwdin's are on another scale, and are too positive by the electrons that their orbitals miss, as their mean shows. A slab's gap and edges are those of the whole thin slab at its k-points, surface states and underside included, so they aren't the material's own. Those points omit Γ, so they can overstate even the slab's gap, and serve only to compare states. Where a molecule has no bound empty level, its LUMO is a state of its box. The dipole is the whole cell's, and is positive where its positive end is on top.", "in_order": [{"state": "the surface before the step", "is": "a minimum", "energy_eV": 0.0, "lengths_Å": {"H75–H76": 3.72, "Ga4–H75": 1.54, "As6–H76": 1.51}, "stiff_vibrations_per_cm": [1977, 2172], "bonded_neighbours_Å": {"Ga4": "H75 1.54, As11 2.44, As10 2.44, As6 2.61", "As6": "H76 1.51, As12 2.47, As14 2.47, Ga4 2.61", "H75": "Ga4 1.54", "H76": "As6 1.51"}, "loewdin_charges_e": {"Ga4": 0.18, "As6": 0.21, "H75": -0.07, "H76": 0.06, "mean of all atoms": 0.03}, "gap_eV": {"r²SCAN+rVV10": 1.05, "HSE06-D3(BJ)": 1.5}, "band_edges_from_the_vacuum_eV": {"r²SCAN+rVV10": {"highest_filled": -4.91, "lowest_empty": -3.86}, "HSE06-D3(BJ)": {"highest_filled": -5.12, "lowest_empty": -3.62}}, "dipole_e_Å": -0.14}, {"state": "the path's start", "is": "a minimum", "energy_eV": 0.26, "lengths_Å": {"H75–H76": 2.57, "Ga4–H75": 1.54, "As6–H76": 1.57}, "other_bonds_since_the_reactants": "Ga4–H76 formed, and Ga4–As6 parted"}, {"state": "the saddle", "is": "a saddle", "energy_eV": 1.3, "lengths_Å": {"H75–H76": 1.11, "Ga4–H75": 1.69, "As6–H76": 1.87}, "angles_deg": {"Ga4–H75–H76": 76, "As6–H76–H75": 173}, "imaginary_wavenumber_per_cm": 1137, "stiff_vibrations_per_cm": [1313, 1597], "bonded_neighbours_Å": {"Ga4": "H75 1.69, H76 1.77, As11 2.38, As10 2.38, As6 2.91", "As6": "H76 1.87, As14 2.49, As12 2.49, Ga4 2.91", "H75": "Ga4 1.69", "H76": "Ga4 1.77, As6 1.87"}, "loewdin_charges_e": {"Ga4": 0.24, "As6": -0.04, "H75": -0.02, "H76": 0.13, "mean of all atoms": 0.03}, "gap_eV": {"r²SCAN+rVV10": 1.11, "HSE06-D3(BJ)": 1.55}, "dipole_e_Å": -0.14}, {"state": "the path's end", "is": "a minimum", "energy_eV": 0.0, "lengths_Å": {"H75–H76": 0.75, "Ga4–H75": 2.78, "As6–H76": 3.56}, "stiff_vibrations_per_cm": [4348], "bonded_neighbours_Å": {"Ga4": "As11 2.40, As10 2.40, As6 2.48", "As6": "Ga4 2.48, As14 2.50, As12 2.50", "H75": "H76 0.75", "H76": "H75 0.75"}, "loewdin_charges_e": {"Ga4": 0.24, "As6": 0.01, "H75": 0.06, "H76": 0.05, "mean of all atoms": 0.03}, "gap_eV": {"r²SCAN+rVV10": 1.18, "HSE06-D3(BJ)": 1.62}, "dipole_e_Å": -0.1}, {"state": "the surface after the step", "is": "a minimum", "bonded_neighbours_Å": {"Ga4": "As10 2.40, As11 2.40, As6 2.47", "As6": "Ga4 2.47, As12 2.50, As14 2.50"}, "loewdin_charges_e": {"Ga4": 0.25, "As6": 0.02, "mean of all atoms": 0.03}, "gap_eV": {"r²SCAN+rVV10": 1.16, "HSE06-D3(BJ)": 1.6}, "band_edges_from_the_vacuum_eV": {"r²SCAN+rVV10": {"highest_filled": -4.94, "lowest_empty": -3.79}, "HSE06-D3(BJ)": {"highest_filled": -5.14, "lowest_empty": -3.54}}, "dipole_e_Å": -0.17}, {"state": "the leaving gas", "is": "a molecule of H₂", "lengths_Å": {"H75–H76": 0.74}, "stiff_vibrations_per_cm": [4429], "bonded_neighbours_Å": {"H75": "H76 0.74", "H76": "H75 0.74"}, "loewdin_charges_e": {"H75": 0.04, "H76": 0.04, "mean of all atoms": 0.04}, "homo_lumo_gap_eV": {"r²SCAN+rVV10": 10.91, "HSE06-D3(BJ)": 11.48}}]}, "structures": {"about": "Positions in Å of the reacting groups and the atoms that hold them, with the vacuum along +z. The slab is periodic in its plane, so two bonded atoms may be printed a cell apart. The minima and saddles are r²SCAN+rVV10's.", "the path's start": "Ga4 5.92 5.92 16.74; As6 8.45 8.45 16.77; As10 7.12 4.32 15.41; As11 4.32 7.12 15.41; As12 9.88 7.11 15.24; As14 7.11 9.88 15.24; H75 5.87 5.87 18.28; H76 7.33 7.33 16.76", "the saddle": "Ga4 6.24 6.24 16.40; As6 8.29 8.29 16.76; As10 7.18 4.29 15.41; As11 4.29 7.18 15.41; As12 9.86 7.07 15.26; As14 7.07 9.86 15.26; H75 6.39 6.40 18.07; H76 7.12 7.12 17.66", "the path's end": "Ga4 6.50 6.50 16.18; As6 8.20 8.20 16.77; As10 7.14 4.30 15.45; As11 4.30 7.14 15.46; As12 9.86 7.10 15.25; As14 7.10 9.86 15.25; H75 5.69 5.69 18.71; H76 6.20 6.20 18.92"}, "notes_on_the_results": {"doubts": ["As relaxed, the path's start differs from the surface as it was built and described: it has lost 1 Ga–As bond."]}, "run_times": ["relaxations with the learned potential PET-MAD and D3(BJ) (76 atoms): 44 s on 8 vCPUs (AMD EPYC).", "search for the step's paths with the learned potential PET-MAD and D3(BJ) (76 atoms): 739 s on 16 vCPUs (AMD EPYC).", "r²SCAN+rVV10 relaxation in our DFT code, with the learned potential PET-MAD choosing the steps, 3 runs (74 to 76 atoms): 73 to 311 s each on 16 vCPUs (AMD EPYC, Intel Xeon).", "r²SCAN+rVV10 single point in our DFT code, with a search for lower electronic states, 7 runs (74 to 76 atoms): 114 to 561 s each on 16 vCPUs (AMD EPYC, Intel Xeon, Intel Xeon Platinum 8488C).", "r²SCAN+rVV10 search for saddles and their ends in our DFT code, with the learned potential PET-MAD choosing the steps (76 atoms): 1,462 s on 16 vCPUs (Intel Xeon).", "r²SCAN+rVV10 relaxation of a molecule in our DFT code, with the learned potential PET-MAD choosing the steps (2 atoms): 21 s on 8 vCPUs (AMD EPYC).", "r²SCAN+rVV10 single point of a molecule in our DFT code, with a search for lower electronic states (2 atoms): 22 s on 8 vCPUs (AMD EPYC).", "rev-vdW-DF2 single point of a molecule in our DFT code, with a search for lower electronic states (2 atoms): 15 s on 8 vCPUs (AMD EPYC).", "RPBE single point of a molecule in our DFT code, with a search for lower electronic states (2 atoms): 8 s on 8 vCPUs (AMD EPYC).", "HSE06-D3(BJ) single point of a molecule in our DFT code, with a search for lower electronic states (2 atoms): 15 s on 8 vCPUs (AMD EPYC).", "rev-vdW-DF2 single point in our DFT code, with a search for lower electronic states (76 atoms): 184 s on 16 vCPUs (AMD EPYC).", "RPBE single point in our DFT code, with a search for lower electronic states (76 atoms): 226 s on 16 vCPUs (Intel Xeon).", "HSE06-D3(BJ) single point in our DFT code, with a search for lower electronic states (76 atoms): 24 s on one H100.", "rev-vdW-DF2 single points on 3 structures in our DFT code, with a search for lower electronic states (76 atoms): 428 s on 16 vCPUs (AMD EPYC).", "RPBE single points on 3 structures in our DFT code, with a search for lower electronic states (76 atoms): 367 s on 16 vCPUs (AMD EPYC).", "HSE06-D3(BJ) single points on 3 structures in our DFT code, with a search for lower electronic states (76 atoms): 99 s on one H100.", "r²SCAN+rVV10 force constants by finite differences in our DFT code, 4 runs (74 to 76 atoms): 533 to 1,537 s each on 16 vCPUs (AMD EPYC, Intel Xeon).", "r²SCAN+rVV10 force constants by finite differences in our DFT code (2 atoms): 31 s on 8 vCPUs (AMD EPYC)."]}